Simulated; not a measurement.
{"formula": "KEuIrH6", "space_group": "F-43m", "property": "refractive index and optical absorption", "method": {"name": "r²SCAN by independent particles, moved to HSE06's gap, without excitons, local fields, phonons or spin–orbit coupling", "program": "dft", "known_error": "In our test on PbTe, whose gap spin–orbit coupling nearly closes, this method falsely made it a solar cell of 28% efficiency."}, "notes": ["Spin–orbit coupling, which is left out, may change the gap and this spectrum.", "The onsets share the error of HSE06's gap. In our tests on three rock-salt chalcogenides of divalent europium, HSE06's gap was 1 to 1.5 eV narrower than the measured one, and we have no test on its other compounds.", "The remaining notes are on the crystal's structure and ground state.", "r²SCAN can make the volume of a compound of divalent Eu 5% too small.", "r²SCAN puts europium's filled 4f states too high, so the real gap may be much wider than r²SCAN's.", "The ground state's two gaps alone don't show whether spin–orbit coupling has inverted the bands.", "With spin–orbit coupling a gap in r²SCAN is usually too narrow, unless the bands are inverted, so it needn't be nearer the real one than the gap without.", "r²SCAN can choose the wrong magnetic order, or give one to a crystal that really has none."], "caution": "Some of these results are doubtful; see the notes after them.", "structure": {"cell": {"a": 7.679}, "sites": [["K", "4a", 0, 0, 0], ["Eu", "4b", 0.5, 0.5, 0.5], ["Ir", "4c", 0.25, 0.25, 0.25], ["H", "24g", 0.0317, 0.25, 0.25]], "relaxed_in": "r²SCAN", "starting_structure": "a calculated one, made by putting other elements into a structure from the Materials Project or the Crystallography Open Database and relaxing it with the learned potential PET-OMat"}, "values": {"refractive_index_at_long_wavelengths": 1.95, "electronic_permittivity": 3.8, "refractive_index_at_589_nm": 2.07, "abbe_number": null, "onset_of_direct_absorption_at_1_per_μm_eV": 2.4, "onset_above_band_gap_eV": 0.01, "onset_of_direct_absorption_at_10_per_μm_eV": 2.8, "direct_absorption_at_589_nm_per_μm": 0, "efficiency_of_an_ideal_solar_cell_0.5_μm_thick_by_direct_absorption_percent": 14.2}, "ground_state": {"method": "r²SCAN", "program": "dft", "energy_above_hull_meV_per_atom": 0, "magnetic_order": "ferromagnetic"}, "notes_on_the_results": {"notes": ["Spin–orbit coupling takes much of r²SCAN's gap, so this spectrum, which lacks it, may be far from the real one.", "Every transition is moved up by 2.00 eV, which makes the least direct gap 2.40 eV, as in HSE06. That is also its band gap, to within 0.02 eV.", "The transition across r²SCAN's least direct gap, at X, is weak: its Kane energy 2|p|²/m is 0.07 eV, as a mean over polarisations. That is summed over the 6 transitions within about 0.03 eV of the lowest. No transition at that point up to 3.0 eV higher has a mean Kane energy of 1 eV.", "Up to 9 eV, the mean ε₂, smoothed by 0.1 eV, has 5 peaks, of which the lowest in energy and the most prominent are 1.4 at 2.8 eV, 1.2 at 4.8 eV, 5.4 at 7.6 eV and 5.7 at 8.1 eV.", "The index rises by 0.1666 from 656 to 486 nm, for an Abbe number of 6.4, which doesn't count, since the crystal absorbs at or near those wavelengths.", "Sunlight (AM1.5G) offers 7.6 mA/cm² above the band gap of 2.39 eV, of which a film 500 nm thick on a mirror, with no reflection at its front, absorbs 7.4. With only the radiative loss of a perfect absorber with that gap, a film's efficiency would be 14.2%. That is as uncertain as the absorption near the edge.", "The shift exceeds the gap that it corrects, so the strength of the absorption near the edge is uncertain. Where that absorption is strong, the index is uncertain too, even at long wavelengths. In a magnet one shift for all transitions is crude, and those within an ion's own shell, which colour many such crystals, are missing. If p, d or f levels of Ir form a band edge, spin–orbit coupling mixes them, which can brighten a weak or forbidden transition, though not one that parity forbids. r²SCAN misplaces the f levels of Eu, so the transitions from or to them are unreliable."]}, "run_times": {"this_property": ["HSE06 single point with band energies (9 atoms, 4×4×4 k-mesh, bands at 1 k-point, spin-polarised): 13 s on 16 vCPUs (Intel Xeon).", "r²SCAN single point with independent-particle optics (9 atoms, 8×8×8 k-mesh, 71 bands, k·p interpolation between the k-points, spin-polarised): 55 s on 4 vCPUs (Intel Xeon).", "r²SCAN single point with independent-particle optics (9 atoms, 8×8×8 k-mesh, 1 k-point for the optics, 28 empty bands, spin-polarised): 42 s on 4 vCPUs (Intel Xeon).", "Together these used 9.9 vCPU-minutes."]}}